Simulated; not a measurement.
{"formula": "AgTaO3", "space_group": "R-3c", "property": "point defect", "of": {"defect": "Ta on Ag's site"}, "method": {"name": "HSE06 supercell at one k-point, with the atoms held where r²SCAN left them after a search in PBEsol, and corrected for its size", "program": "VASP 6.6.1, with our DFT code for the band gap and the permittivities, and pydefect 0.10.1 for the correction"}, "notes": ["Each charge's spin was chosen at a k-point that splits degenerate levels, and in PBEsol unless another came close there, so a higher one may be the true one. Only the nearest neighbours are listed, so longer bonds may be left out.", "A shallow level's depth isn't the hybrid's own, since the model takes its mass and permittivity from the study in r²SCAN. In such a compound of Ta, HSE06's gap may be too wide as well as too narrow, and the levels' depths err with it.", "The remaining notes are on the crystal's structure and ground state.", "r²SCAN puts Cu's and Ag's filled d levels too high, so such a compound's gap is typically 0.8 to 1.5 eV too narrow, and can close."], "caution": "Some of these results are doubtful; see the notes after them.", "structure": {"cell": {"a": 5.522, "c": 13.763}, "sites": [["Ag", "6a", 0, 0, 0.25], ["Ta", "6b", 0, 0, 0], ["O", "18e", 0.442, 0, 0.25]], "relaxed_in": "r²SCAN", "starting_structure": "a calculated one from the Materials Project"}, "values": {"host_band_gap_eV": 3.37, "stable_charges": [4, 3, 2, 1, 0], "further_charges_may_be_stable": true, "transition_levels": [{"charges": "+4/+3", "above_valence_band_eV": 3.36, "below_conduction_band_eV": 0.02, "kind": "shallow donor"}, {"charges": "+3/+2", "above_valence_band_eV": 3.37, "below_conduction_band_eV": 0.0, "kind": "shallow donor"}, {"charges": "+2/+1", "above_valence_band_eV": 3.37, "below_conduction_band_eV": 0.0, "kind": "shallow donor"}, {"charges": "+1/0", "above_valence_band_eV": 3.37, "below_conduction_band_eV": 0.0, "kind": "shallow donor"}]}, "ground_state": {"method": "r²SCAN", "program": "our DFT code", "energy_above_hull_meV_per_atom": 0, "magnetic_order": "none"}, "notes_on_the_results": {"notes": ["Charges from +4 to +2 were calculated, in a supercell of 60 atoms whose images lie 9.6 Å apart. There, at one mean-value k-point, away from Γ, VASP relaxed twelve defect structures with PBEsol, and then, with r²SCAN, the best at each charge that the defect held. A relaxation stops, often at its first step in the second functional, once it is predicted to gain under 4 meV more in the first or 8 meV in the second, and that gain is counted. One that runs out of steps may have up to 50 meV left. The size correction (after Kumagai and Oba) uses a static permittivity taken as over 200. In our DFT code's perturbation theory with r²SCAN a polar vibration is too near zero in frequency to fix the permittivity, and that vibration is taken as real and very soft.", "VASP then ran HSE06 on two of the defect's structures and on the perfect cell, with the atoms held. Those are the states that were stable in r²SCAN or might become so, with any other spin that lay lowest in PBEsol but that neither of the two could hold, and the hybrid hasn't tested any other charge. The valence-band top is the perfect cell's highest level, moved by r²SCAN's step from its k-point to the true top, and the gap of 3.4 eV is HSE06's by our DFT code. These values leave out spin–orbit coupling, which narrows the ground state's gap by 0.06 eV.", "As the Fermi level rises through the gap, the defect's charge goes from +4 to +3, then +2, then +1, then 0. (+4/+3) is shallow: no deeper state of its electron was found, and a hydrogen-like model with a calculated band mass of 0.48 free-electron masses binds it by roughly 0.016 eV. (+3/+2) is shallow: no deeper state of its electron was found, and a hydrogen-like model with a calculated band mass of 0.48 free-electron masses binds it by under 0.01 eV. (+2/+1) is shallow: no supercell had that charge, and a hydrogen-like model with a calculated band mass of 0.48 free-electron masses binds it by under 0.01 eV. (+1/0) is shallow: no supercell had that charge, and a hydrogen-like model with a calculated band mass of 0.48 free-electron masses binds it by under 0.01 eV. No negative state was found to be stable in the gap.", "Counting from the valence-band top, the study from r²SCAN's energies, in the same gap, has (+4/+3) shallow, about 0.016 eV from the conduction-band bottom by a hydrogen-like model; (+3/+2) shallow, under 0.01 eV from the conduction-band bottom by a hydrogen-like model; (+2/+1) shallow, under 0.01 eV from the conduction-band bottom by a hydrogen-like model; (+1/0) shallow, under 0.01 eV from the conduction-band bottom by a hydrogen-like model.", "At a charge of +4, it has 6 O at 1.97 to 2.11 Å, where Ag had 9 O at 2.44 to 2.81 Å (of which 3 O are now 3.34 to 3.39 Å away), and lies 0.6 Å off the site.", "In HSE06 some of the charge is in a band at a charge of +3, so that state is left out.", "Where Ta has a partly filled d or f shell, its levels are less sure, since its structures and spins come from semilocal functionals, and a hybrid too can misplace such a shell. No run was made at a charge of +1 and 0, so a deeper state there isn't ruled out. No run was made at a negative charge, since the search stops where PBEsol shows no level of the defect's own for more electrons, so such a state isn't ruled out.", "These further numbers aren't settled. A state at a charge of +3 isn't counted, since some of the charge is in a band. If it is counted, then by HSE06's own states, at +4 and +3, (+4/+3) lies 0.50 eV inside the conduction band. The energy of so spread an electron depends on the cell. At its one k-point, the perfect crystal's lowest empty level lies 0.58 eV above the conduction-band bottom, and the electron gains up to 0.18 eV by exchange with itself."], "on_the_method": {"known_error": "This sort of defect wasn't checked systematically, but donors' levels deeper than 0.1 eV were 0.3 eV from measured ones on average, and anion vacancies' 0.5 eV."}}, "run_times": {"this_property": ["Our DFT code, HSE06 single point with band energies (10 atoms, 4×4×4 k-mesh, bands at 2 k-points): 22 s on 16 vCPUs (AMD EPYC).", "Our DFT code, r²SCAN single point with band energies (10 atoms, 196 k-points, bands at 4 k-points): 9 s on 4 vCPUs (AMD EPYC).", "Our DFT code, r²SCAN DFPT Γ-point phonons, permittivity and Born charges with their ground state (10 atoms, 5×5×5 k-mesh, further k-points of its own for the field's response): 20 s on 16 vCPUs (AMD EPYC).", "Our DFT code, r²SCAN DFPT Γ-point phonons with their ground state (10 atoms, 8×8×8 k-mesh): 35 s on 16 vCPUs (AMD EPYC).", "pydefect, finite-size charge corrections, 26 runs: 2 to 4 s each on 4 vCPUs, summing to 66 s.", "Its runs, timed or not, include those on the perfect crystal, and the semilocal search for the defect's structures."]}}